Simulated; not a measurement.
{"formula": "AgNbMoO6", "space_group": "P-31c", "property": "refractive index and optical absorption", "method": {"name": "r²SCAN by independent particles, moved to HSE06's gap, without excitons, local fields, phonons or spin–orbit coupling", "program": "dft", "known_error": "In our tests on 54 crystals with direct gaps over 1.2 eV, it missed the refractive index measured below the gap by 3% on average, while Abbe numbers were about a quarter too high, and absorption near the edge was often only half the measured."}, "notes": ["The onsets share the error of HSE06's gap. In our tests on 25 oxides of early transition metals to which it gave 2 to 4 eV, HSE06 missed the measured gap, mostly an edge of absorption, by 0.4 eV on average, and was usually too wide.", "Coordinates of k are in the reciprocal axes of the conventional cell.", "The remaining notes are on the crystal's structure and ground state.", "r²SCAN puts Cu's and Ag's filled d levels too high, so such a compound's gap is typically 0.8 to 1.5 eV too narrow, and can close."], "values": {"refractive_index_at_long_wavelengths": 2.59, "electronic_permittivity": 6.72, "refractive_index_at_589_nm": 3.0, "refractive_index_at_589_nm_by_polarisation": {"across c": 3.0, "along c": 3.01}, "birefringence_at_long_wavelengths": 0.111, "birefringence_at_589_nm": 0.007, "abbe_number": null, "onset_of_direct_absorption_at_1_per_μm_eV": 2.25, "onset_above_band_gap_eV": 0.24, "onset_of_direct_absorption_at_10_per_μm_eV": 2.59, "direct_absorption_at_589_nm_per_μm": 0, "efficiency_of_an_ideal_solar_cell_0.5_μm_thick_by_direct_absorption_percent": 15.5}, "structure": {"cell": {"a": 5.216, "c": 9.868}, "sites": [["Ag", "2b", 0, 0, 0], ["Nb", "2c", "1/3", "2/3", 0.25], ["Mo", "2d", "2/3", "1/3", 0.25], ["O", "12i", 0.0093, 0.3834, 0.6412]], "relaxed_in": "r²SCAN", "starting_structure": "a calculated one from the Alexandria database"}, "ground_state": {"method": "r²SCAN", "program": "dft", "energy_above_hull_meV_per_atom": 87, "magnetic_order": "none"}, "notes_on_the_results": {"notes": ["Every transition is moved up by 0.88 eV, which makes the least direct gap 2.20 eV, as in HSE06. The band gap in HSE06 is 2.01 eV, and without phonons nothing is absorbed between the two.", "The transition across r²SCAN's least direct gap, at a point near k = (0.37, 0.25, 0.27), is weak: its Kane energy 2|p|²/m is 0.02 eV, as a mean over polarisations (0.00 across c and 0.05 along c). No transition at that point up to 3.0 eV higher has a mean Kane energy of 1 eV.", "The polarisations' onsets lie close together: their spread, from where one reaches 1 per μm to where all do, is 0.07 eV.", "Up to 9 eV, the mean ε₂, smoothed by 0.1 eV, has peaks of 9.3 at 3.0 eV, 7.2 at 4.6 eV, 4.8 at 6.6 eV and 3.8 at 7.7 eV.", "The mean index rises by 0.5712 from 656 to 486 nm, for an Abbe number of 3.5, which doesn't count, since the crystal absorbs at or near those wavelengths.", "Sunlight (AM1.5G) offers 14.3 mA/cm² above the band gap of 2.01 eV, of which a film 500 nm thick on a mirror, with no reflection at its front, absorbs 9.9 by direct transitions. With only the radiative loss of a perfect absorber with that gap, a film's efficiency would be 15.5%."]}, "run_times": {"this_property": ["HSE06 single point with band energies (18 atoms, 75 k-points, bands at 5 k-points): 36 s on 16 vCPUs (AMD EPYC).", "r²SCAN single point with independent-particle optics (18 atoms, 75 k-points, 154 bands, k·p interpolation between the k-points): 59 s on 4 vCPUs (AMD EPYC).", "r²SCAN single point with independent-particle optics (18 atoms, 75 k-points, 1 k-point for the optics, 44 empty bands): 16 s on 4 vCPUs (AMD EPYC).", "Together these used 15 vCPU-minutes."]}}